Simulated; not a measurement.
{"formula": "Y2Au4GaAl3", "space_group": "P-4m2", "property": "optical response and colour of a metal", "method": {"name": "r²SCAN", "program": "dft", "known_error": "In our tests on 21 metals, its reflectance near 633 nm missed the measured one by 4 percentage points in the median, but by 19 to 28 in copper, TiN and AuAl₂, and in an earlier test by 38 in VN."}, "notes": ["The spectrum is that of independent particles, without local fields or spin–orbit coupling. The free electrons' damping isn't calculated, but taken as 0.1 eV. The transitions between bands are smeared by 0.1 eV, and their lifetimes, which would smooth peaks and dips, are left out.", "A reflectance is a flat surface's at normal incidence, and the colour is that of its mirror reflection in daylight. They and ε are means over polarisations. The film is free-standing and has that mean ε, and the sunlight is AM1.5G. The sphere is far smaller than the wavelength, and a value for a range is a mean over photon energy. The dip is the lowest clear local minimum from 390 to 750 nm, and its place is only rough.", "r²SCAN puts the filled d bands of Au too high, so any transitions from them begin too low, in a true metal by some tenths of an eV.", "The lowest plasmon is taken as the first energy at which ε₁ rises through zero with an ε₂ under 2, or under 5 if that zero is sharp. The strongest peak of energy loss can lie far higher. Over 8 eV ε₁ often grazes zero, so the plasmon can be many eV wide, and another zero could have counted. Its energy hasn't been tested against measurement."], "structure": {"cell": {"a": 4.31, "c": 10.487}, "sites": [["Y", "2g", 0, 0.5, 0.2501], ["Au", "1a", 0, 0, 0], ["Au", "1b", 0.5, 0.5, 0], ["Au", "2g", 0, 0.5, 0.6352], ["Ga", "1c", 0.5, 0.5, 0.5], ["Al", "1d", 0, 0, 0.5], ["Al", "2g", 0, 0.5, 0.8689]], "relaxed_in": "r²SCAN", "starting_structure": "a calculated one from the Alexandria database"}, "values": {"unscreened_plasma_energy_of_free_electrons_eV": 5.49, "least_unscreened_plasma_energy_over_polarisations_eV": 4.38, "polarisation_of_plasmon_and_onset": "across c", "lowest_plasmon_eV": 12.03, "interband_onset_eV": null, "reflectance_percent": {"450 nm": 47, "550 nm": 47, "633 nm": 54, "650 nm": 56}, "permittivity_at_633_nm": {"ε1": -3.9, "ε2": 12}, "dip_in_reflectance": {"wavelength_nm": 400, "reflectance_percent": 42}, "interband_ε2": {"0.5 eV": 58, "0.75 eV": 32, "1 eV": 26, "1.25 eV": 22, "1.5 eV": 18, "2 eV": 12, "3 eV": 10, "5 eV": 7.0}, "plasmonic_quality_−ε1/ε2_at_633_nm": 0.32, "colour_CIELAB": {"L*": 75, "a*": 5, "b*": 2, "C*": 5}, "sunlight_absorbed_by_an_opaque_piece_percent": 37, "daylight_through_a_10_nm_film_percent": 35, "width_of_hyperbolic_range_eV": 0.0, "absorption_of_a_small_sphere_in_water_um2_per_um3": {"400 to 700 nm": 21, "700 to 1350 nm": 5.8}, "mean_interband_ε2_from_800_to_2500_nm": 29}, "ground_state": {"method": "r²SCAN", "program": "dft", "energy_above_hull_meV_per_atom": 9, "magnetic_order": "none"}, "notes_on_the_results": {"notes": ["The free electrons' plasma energy is 5.49 eV (6.0 across c and 4.4 along c). The plasmon is given for light polarised across c, where the crystal conducts best. That polarisation's ε₁ first rises through zero at 3.01 eV, but with an ε₂ of 9.6 that is too damped to count as a plasmon. The lowest zero that is sharp, or has little loss, is the plasmon at 12.03 eV.", "For light polarised across c, the ε₂ of the transitions between bands is already over 1 at 0.3 eV, the lowest energy that is looked at, so no onset is given. A clear window, in which it stays under 1 just above the plasmon, is looked for only where the plasmon lies under 5 eV.", "At 633 nm, by axis, ε is −1.9 + 13i across c and −7.8 + 9.7i along c. Depending on the polarisation, it reflects 50% across c and 63% along c, a contrast of 13 points.", "Between 0.5 and 5 eV, a small sphere of it in water absorbs with its most prominent peak at 2.22 eV, where its cross-section for each volume is 22 μm² per μm³ and ε is −2.3 + 7.4i for the polarisation that absorbs most. By 5 eV that cross-section has risen further, to 76. The sphere's plasmon needs ε₁ near −3.5 and a small ε₂.", "From 2.33 eV to 3.00 eV, ε₁ is negative for one polarisation and positive for another. But to count as hyperbolic it has to be larger in size than ε₂ in both, and no such range is 0.05 eV wide. Within that stretch it comes nearest at 2.56 eV, where ε is −4.1 + 14i across c and 2.4 + 10i along c."]}, "run_times": {"this_property": ["r²SCAN single point with independent-particle optics (10 atoms, 294 k-points, 147-point k-mesh for the optics, 130 bands, k·p interpolation between the k-points): 69 s on 4 vCPUs (AMD EPYC)."]}}